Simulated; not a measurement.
{"pair": "Sb–Au", "atomic_numbers": [51, 79], "series": ["Short-range repulsion between Sb and another atom", "Short-range repulsion between Au and another atom"], "about": "The energy of two neutral atoms as they're pushed together, over that of the separate atoms in the same method. It sets how an ion scatters and slows in plasma etching, sputtering and implantation. Each value is that of the lowest electronic state found with the nuclei at rest. A real collision can be too fast to stay in that state, and can eject electrons, and in a solid the neighbours change the last few eV.", "method": "All-electron calculations in PySCF, spin-unrestricted, with scalar relativity (spin-free X2C), Gaussian nuclei, density fitting and no spin–orbit coupling. The basis is Dyall's uncontracted all-electron triple-zeta one, to which we added even-tempered diffuse functions, and d and f functions in its gaps. It has no counterpoise correction. Of the functionals, r²SCAN is the main one, and only ωB97M-V has a term for dispersion.", "search": "At each distance r²SCAN searched the spins and the numbers of filled σ, π, δ and φ orbitals, in the like double-zeta basis, with real orbitals and the symmetry C2v. It moved one electron at a time, tried the neighbouring distances' configurations and orbitals, and tried opposite spins on the two atoms. The other methods ranked up to twelve of its configurations within 2 eV of its lowest, in that basis. Its own lowest few and each of theirs were then run in the triple-zeta basis, where each method gives its lowest. They all start from r²SCAN's orbitals, so they can miss a state that it puts higher or lacks, as where Hartree–Fock would part the two spins further, or slide into another of the same symmetry. No solution's stability was tested, so one may be a saddle point, and too high. For each free atom, up to eight within 2 eV were run in every method. A d-block atom was also run from every high-spin filling of its s and d orbitals, and of their hybrids. Under about 100 eV, Hartree–Fock then made a like search of its own for the pair, and gives the lower of its two results. MP2 and CCSD(T) weren't run on that search's states.", "correlated_methods": "CCSD(T) is unrestricted MP2 in the triple-zeta basis, plus the difference between CCSD(T) and MP2 in the double-zeta one, without its highest empty orbitals. For the pair it's the lowest over the configurations that are lowest in r²SCAN, ωB97M-V or MP2. A run with an amplitude over 0.6 has broken down, and isn't counted, for the pair or for an atom. CCSD(T) also needs the same Hartree–Fock determinant in both bases. So under 100 eV it isn't given where a jump in the difference between their MP2 correlation energies suggests otherwise, as at about 0.2% of points. MP2 and CCSD(T) correlate the outer 26 of the 130 electrons, and are given only at distances where a gap still lies between those and the rest. In MP2 tests of four heavy pairs that freeze shallow shells, that raised the repulsion by up to 4% at 20 to 110 eV, and by up to 16% at a few eV.", "formulas": "ZBL, Kr–C and Molière aren't calculations of this pair. They're the general screened Coulomb formulas that simulators of sputtering and implantation use, with the last two on Firsov's screening length, as in SDTrimSP's manual (Mutzke et al., report IPP 2019-02).", "numerical_checks": "A sample of 89 pairs was searched again, about twice as widely. Atoms with open d shells are the hardest to search, and there is one such atom in 39 of those pairs, and two in 14. Of the sample's 1845 distances, the second search was over 0.05 eV lower at 5 (at worst by 0.08 eV, for Mg–La at 2.2 Å, or 4% of its energy of 2.11 eV), and the first at 4 (at worst by 0.12 eV, for Br–Zr at 2 Å, or 7.1% of its energy of -1.67 eV). At 24 test geometries of 12 pairs, a much finer grid, exact integrals on the same density, and dropping fewer nearly dependent functions each moved r²SCAN's repulsion by at most 0.004 eV, and at most 0.7%.", "lab_check": "This sort of pair hasn't been checked against measurements, which we have only for pairs of noble gases. Pairs of noble gases missed our check against 26 curves of 14 pairs, which were fitted to the scattering of fast beams between 1954 and 1974, and mostly come from one review (Leonas, Sov. Phys. Usp. 15, 266 (1973)). At the middles of those curves, from 0.4 to 78 eV, r²SCAN's closest approach is off by a mean 5.4% (the mark was 5%, the signed mean is +3.7% and the worst 13%), CCSD(T)'s by 5.4% and the ZBL formula's by 9.7%. In its changes between pairs, of a mean 0.61 Å, r²SCAN is off by 21% (the mark was a third), with the right sign in 219 of the 222 over 0.1 Å.", "free_atoms_in_r²SCAN": {"Sb": {"spin": 3, "highest_filled_level_eV": -5.83}, "Au": {"spin": 1, "highest_filled_level_eV": -6.33}}, "energies_eV": [{"distance_Å": 0.4, "r²SCAN": 8693.2, "LDA": 8670.6, "PBE0": 8687.5, "ωB97M-V": 8692.1, "Hartree–Fock": 8703.1, "ZBL": 9583.7, "Kr–C": 8293.7, "Molière": 10080.8}, {"distance_Å": 0.45, "r²SCAN": 6063.1, "LDA": 6044.3, "PBE0": 6059.0, "ωB97M-V": 6062.8, "Hartree–Fock": 6073.5, "ZBL": 6744.6, "Kr–C": 5759.5, "Molière": 7271.2}, {"distance_Å": 0.5, "r²SCAN": 4380.0, "LDA": 4363.8, "PBE0": 4377.1, "ωB97M-V": 4380.5, "Hartree–Fock": 4391.7, "ZBL": 4855.9, "Kr–C": 4091.0, "Molière": 5323.3}, {"distance_Å": 0.6, "r²SCAN": 2453.9, "LDA": 2441.2, "PBE0": 2452.4, "ωB97M-V": 2455.4, "Hartree–Fock": 2466.6, "ZBL": 2653.5, "Kr–C": 2176.9, "Molière": 2945.3}, {"distance_Å": 0.7, "r²SCAN": 1418.2, "LDA": 1407.8, "PBE0": 1417.3, "ωB97M-V": 1419.7, "Hartree–Fock": 1430.9, "ZBL": 1528.8, "Kr–C": 1221.5, "Molière": 1679.1}, {"distance_Å": 0.8, "r²SCAN": 842.8, "LDA": 835.0, "PBE0": 842.5, "ωB97M-V": 844.2, "Hartree–Fock": 853.2, "ZBL": 916.4, "Kr–C": 711.5, "Molière": 977.7}, {"distance_Å": 0.9, "r²SCAN": 520.8, "LDA": 514.7, "PBE0": 520.6, "ωB97M-V": 521.9, "Hartree–Fock": 529.0, "MP2": 524.0, "CCSD(T)": 525.3, "ZBL": 567.1, "Kr–C": 425.7, "Molière": 578.4}, {"distance_Å": 1.0, "r²SCAN": 330.9, "LDA": 325.9, "PBE0": 330.8, "ωB97M-V": 331.8, "Hartree–Fock": 337.6, "MP2": 333.1, "CCSD(T)": 334.3, "ZBL": 360.5, "Kr–C": 259.7, "Molière": 346.5}, {"distance_Å": 1.1, "r²SCAN": 213.8, "LDA": 209.6, "PBE0": 213.8, "ωB97M-V": 214.5, "Hartree–Fock": 219.7, "MP2": 215.1, "CCSD(T)": 216.2, "ZBL": 234.6, "Kr–C": 160.7, "Molière": 209.6}, {"distance_Å": 1.2, "r²SCAN": 138.7, "LDA": 135.4, "PBE0": 138.9, "ωB97M-V": 139.5, "Hartree–Fock": 143.7, "MP2": 139.4, "CCSD(T)": 140.4, "ZBL": 156.0, "Kr–C": 100.6, "Molière": 127.9}, {"distance_Å": 1.3, "r²SCAN": 88.99, "LDA": 86.21, "PBE0": 89.23, "ωB97M-V": 89.86, "Hartree–Fock": 93.4, "MP2": 89.11, "CCSD(T)": 90.12, "ZBL": 105.8, "Kr–C": 63.49, "Molière": 78.58}, {"distance_Å": 1.4, "r²SCAN": 56.34, "LDA": 54.06, "PBE0": 56.65, "ωB97M-V": 57.16, "Hartree–Fock": 60.17, "MP2": 56.23, "CCSD(T)": 57.13, "ZBL": 72.95, "Kr–C": 40.36, "Molière": 48.57}, {"distance_Å": 1.5, "r²SCAN": 35.25, "LDA": 33.32, "PBE0": 35.6, "ωB97M-V": 36.03, "Hartree–Fock": 38.72, "MP2": 35.04, "CCSD(T)": 35.86, "ZBL": 51.12, "Kr–C": 25.81, "Molière": 30.17}, {"distance_Å": 1.6, "r²SCAN": 21.53, "LDA": 19.87, "PBE0": 21.92, "ωB97M-V": 22.29, "Hartree–Fock": 24.77, "MP2": 21.33, "CCSD(T)": 22.05, "ZBL": 36.33, "Kr–C": 16.58, "Molière": 18.83}, {"distance_Å": 1.8, "r²SCAN": 6.767, "LDA": 5.477, "PBE0": 7.174, "ωB97M-V": 7.459, "Hartree–Fock": 9.663, "MP2": 6.677, "CCSD(T)": 7.228, "ZBL": 19.02, "Kr–C": 6.926, "Molière": 7.413}, {"distance_Å": 2.0, "r²SCAN": 0.593, "LDA": -0.449, "PBE0": 0.988, "ωB97M-V": 1.213, "Hartree–Fock": 3.187, "MP2": 0.664, "CCSD(T)": 1.036, "ZBL": 10.34, "Kr–C": 2.931, "Molière": 2.956}, {"distance_Å": 2.2, "r²SCAN": -1.795, "LDA": -2.663, "PBE0": -1.434, "ωB97M-V": -1.254, "Hartree–Fock": 0.493, "MP2": -1.586, "CCSD(T)": -1.378, "ZBL": 5.787, "Kr–C": 1.253, "Molière": 1.19}, {"distance_Å": 2.4, "r²SCAN": -2.506, "LDA": -3.249, "PBE0": -2.189, "ωB97M-V": -2.04, "Hartree–Fock": -0.503, "MP2": -2.198, "CCSD(T)": -2.123, "ZBL": 3.307, "Kr–C": 0.54, "Molière": 0.483}], "closest_approach": {"about": "The turning point of a head-on collision with that energy in the centre-of-mass frame, by interpolating each method's energies.", "values": [{"energy_eV": 1, "distance_Å": {"r²SCAN": 1.979, "LDA": 1.93, "PBE0": 1.999, "ωB97M-V": 2.012, "Hartree–Fock": 2.144, "MP2": 1.981, "CCSD(T)": 2.002, "ZBL": 2.846, "Kr–C": 2.253, "Molière": 2.239}, "formulas'_errors_in_%_of_r²SCAN's_distance": {"ZBL": 43.8, "Kr–C": 13.9, "Molière": 13.1}, "of_the_methods_but_Hartree–Fock": {"spread_in_%_of_r²SCAN's_distance": 4.1, "against_ZBL": "all stop the atoms closer together"}}, {"energy_eV": 3, "distance_Å": {"r²SCAN": 1.899, "LDA": 1.863, "PBE0": 1.913, "ωB97M-V": 1.922, "Hartree–Fock": 2.009, "MP2": 1.899, "CCSD(T)": 1.914, "ZBL": 2.435, "Kr–C": 1.995, "Molière": 1.997}, "formulas'_errors_in_%_of_r²SCAN's_distance": {"ZBL": 28.3, "Kr–C": 5.0, "Molière": 5.1}, "of_the_methods_but_Hartree–Fock": {"spread_in_%_of_r²SCAN's_distance": 3.1, "against_ZBL": "all stop the atoms closer together"}}, {"energy_eV": 10, "distance_Å": {"r²SCAN": 1.739, "LDA": 1.716, "PBE0": 1.745, "ωB97M-V": 1.751, "Hartree–Fock": 1.793, "MP2": 1.736, "CCSD(T)": 1.747, "ZBL": 2.011, "Kr–C": 1.715, "Molière": 1.735}, "formulas'_errors_in_%_of_r²SCAN's_distance": {"ZBL": 15.7, "Kr–C": -1.3, "Molière": -0.2}, "of_the_methods_but_Hartree–Fock": {"spread_in_%_of_r²SCAN's_distance": 2.0, "against_ZBL": "all stop the atoms closer together"}}, {"energy_eV": 30, "distance_Å": {"r²SCAN": 1.533, "LDA": 1.521, "PBE0": 1.536, "ωB97M-V": 1.539, "Hartree–Fock": 1.558, "MP2": 1.532, "CCSD(T)": 1.537, "ZBL": 1.658, "Kr–C": 1.466, "Molière": 1.501}, "formulas'_errors_in_%_of_r²SCAN's_distance": {"ZBL": 8.1, "Kr–C": -4.4, "Molière": -2.1}, "of_the_methods_but_Hartree–Fock": {"spread_in_%_of_r²SCAN's_distance": 1.2, "against_ZBL": "all stop the atoms closer together"}}, {"energy_eV": 100, "distance_Å": {"r²SCAN": 1.274, "LDA": 1.267, "PBE0": 1.274, "ωB97M-V": 1.276, "Hartree–Fock": 1.284, "MP2": 1.274, "CCSD(T)": 1.277, "ZBL": 1.315, "Kr–C": 1.201, "Molière": 1.25}, "formulas'_errors_in_%_of_r²SCAN's_distance": {"ZBL": 3.2, "Kr–C": -5.7, "Molière": -1.9}, "of_the_methods_but_Hartree–Fock": {"spread_in_%_of_r²SCAN's_distance": 0.7, "against_ZBL": "all stop the atoms closer together"}}, {"energy_eV": 300, "distance_Å": {"r²SCAN": 1.022, "LDA": 1.019, "PBE0": 1.022, "ωB97M-V": 1.023, "Hartree–Fock": 1.027, "MP2": 1.024, "CCSD(T)": 1.025, "ZBL": 1.042, "Kr–C": 0.97, "Molière": 1.028}, "formulas'_errors_in_%_of_r²SCAN's_distance": {"ZBL": 2.0, "Kr–C": -5.1, "Molière": 0.6}, "of_the_methods_but_Hartree–Fock": {"spread_in_%_of_r²SCAN's_distance": 0.6, "against_ZBL": "all stop the atoms closer together"}}, {"energy_eV": 1000, "distance_Å": {"r²SCAN": 0.766, "LDA": 0.765, "PBE0": 0.766, "ωB97M-V": 0.767, "Hartree–Fock": 0.769, "ZBL": 0.782, "Kr–C": 0.736, "Molière": 0.796}, "formulas'_errors_in_%_of_r²SCAN's_distance": {"ZBL": 2.1, "Kr–C": -3.9, "Molière": 3.8}, "of_the_methods_but_Hartree–Fock": {"spread_in_%_of_r²SCAN's_distance": 0.3, "against_ZBL": "all stop the atoms closer together"}}, {"energy_eV": 3000, "distance_Å": {"r²SCAN": 0.564, "LDA": 0.563, "PBE0": 0.564, "ωB97M-V": 0.564, "Hartree–Fock": 0.565, "ZBL": 0.579, "Kr–C": 0.548, "Molière": 0.597}, "formulas'_errors_in_%_of_r²SCAN's_distance": {"ZBL": 2.6, "Kr–C": -2.9, "Molière": 5.8}, "of_the_methods_but_Hartree–Fock": {"spread_in_%_of_r²SCAN's_distance": 0.2, "against_ZBL": "all stop the atoms closer together"}}]}, "momentum_transfer_cross_section": {"about": "The classical scattering integral of 1 − cos θ over the impact area, at that energy in the centre-of-mass frame, by our own quadrature. A calculated curve counts only where it's positive, so the pair's attraction is left out. The nuclear stopping is the energy that the moving atom loses to one at rest, integrated over the impact area, and so is that area times half its loss in a head-on collision. It's for the elements' mean masses, and leaves out electronic stopping.", "values": [{"energy_eV": 100, "area_Å²": {"r²SCAN": 5.76, "LDA": 5.7, "PBE0": 5.77, "ωB97M-V": 5.78, "Hartree–Fock": 5.85, "MP2": 5.76, "CCSD(T)": 5.79, "ZBL": 6.22, "Kr–C": 5.1, "Molière": 5.46}, "formulas'_errors_in_%_of_r²SCAN's_area": {"ZBL": 7.9, "Kr–C": -11.5, "Molière": -5.2}, "nuclear_stopping": {"Sb on Au": {"energy_in_the_laboratory_eV": 162, "eV_Å²": {"r²SCAN": 440.0, "ZBL": 475.0}}, "Au on Sb": {"energy_in_the_laboratory_eV": 262, "eV_Å²": {"r²SCAN": 712.0, "ZBL": 769.0}}}}, {"energy_eV": 300, "area_Å²": {"r²SCAN": 3.85, "LDA": 3.82, "PBE0": 3.85, "ωB97M-V": 3.85, "Hartree–Fock": 3.88, "MP2": 3.86, "CCSD(T)": 3.86, "ZBL": 3.97, "Kr–C": 3.41, "Molière": 3.78}, "formulas'_errors_in_%_of_r²SCAN's_area": {"ZBL": 3.3, "Kr–C": -11.3, "Molière": -1.8}, "nuclear_stopping": {"Sb on Au": {"energy_in_the_laboratory_eV": 485, "eV_Å²": {"r²SCAN": 882.0, "ZBL": 911.0}}, "Au on Sb": {"energy_in_the_laboratory_eV": 785, "eV_Å²": {"r²SCAN": 1430.0, "ZBL": 1470.0}}}}, {"energy_eV": 1000, "area_Å²": {"r²SCAN": 2.22, "LDA": 2.21, "PBE0": 2.22, "ωB97M-V": 2.22, "Hartree–Fock": 2.24, "ZBL": 2.3, "Kr–C": 2.03, "Molière": 2.34}, "formulas'_errors_in_%_of_r²SCAN's_area": {"ZBL": 3.5, "Kr–C": -8.6, "Molière": 5.3}, "nuclear_stopping": {"Sb on Au": {"energy_in_the_laboratory_eV": 1618, "eV_Å²": {"r²SCAN": 1700.0, "ZBL": 1760.0}}, "Au on Sb": {"energy_in_the_laboratory_eV": 2618, "eV_Å²": {"r²SCAN": 2750.0, "ZBL": 2840.0}}}}, {"energy_eV": 3000, "area_Å²": {"r²SCAN": 1.25, "LDA": 1.25, "PBE0": 1.25, "ωB97M-V": 1.25, "Hartree–Fock": 1.26, "ZBL": 1.3, "Kr–C": 1.16, "Molière": 1.38}, "formulas'_errors_in_%_of_r²SCAN's_area": {"ZBL": 4.1, "Kr–C": -7.0, "Molière": 10.2}, "nuclear_stopping": {"Sb on Au": {"energy_in_the_laboratory_eV": 4855, "eV_Å²": {"r²SCAN": 2870.0, "ZBL": 2990.0}}, "Au on Sb": {"energy_in_the_laboratory_eV": 7853, "eV_Å²": {"r²SCAN": 4640.0, "ZBL": 4830.0}}}}]}, "electronic_states": {"about": "In r²SCAN. The screening is the energy as a share of the bare nuclei's repulsion. The spin is the excess of electrons with one spin over those with the other, or 2S. Where S² is well over S(S + 1), the determinant mixes several spin states, and its spin needn't be the true ground state's. Other methods' spins are given where their lowest configuration's differs. A dipole is positive if the second atom's end is. The next configuration's energy is over the lowest's, and is given only where one that was run lies within 1 eV. It has to differ in its numbers of σ, π, δ or φ electrons, or of doubly filled orbitals.", "values": [{"distance_Å": 0.4, "screening": 0.0599, "electrons": "45 σ, 53 π, 24 δ, 8 φ", "spin": 2, "S²": 2.01, "highest_filled_level_eV": -3.18, "dipole_D": -1.15, "spin_in_other_methods": {"LDA": 0, "PBE0": 0, "ωB97M-V": 0}, "next_configuration_eV": 0.06, "starts_tried": 13}, {"distance_Å": 0.45, "screening": 0.047, "electrons": "46 σ, 52 π, 24 δ, 8 φ", "spin": 0, "S²": 0.0, "highest_filled_level_eV": -5.87, "dipole_D": 2.43, "starts_tried": 7}, {"distance_Å": 0.5, "screening": 0.0377, "electrons": "46 σ, 52 π, 24 δ, 8 φ", "spin": 0, "S²": 0.0, "highest_filled_level_eV": -6.76, "dipole_D": 2.15, "starts_tried": 9}, {"distance_Å": 0.6, "screening": 0.0254, "electrons": "46 σ, 53 π, 24 δ, 7 φ", "spin": 2, "S²": 2.03, "highest_filled_level_eV": -2.69, "dipole_D": -1.25, "spin_in_other_methods": {"Hartree–Fock": 4}, "next_configuration_eV": 0.57, "starts_tried": 26}, {"distance_Å": 0.7, "screening": 0.0171, "electrons": "46 σ, 56 π, 24 δ, 4 φ", "spin": 0, "S²": 0.0, "highest_filled_level_eV": -4.0, "dipole_D": -2.35, "starts_tried": 15}, {"distance_Å": 0.8, "screening": 0.0116, "electrons": "46 σ, 56 π, 24 δ, 4 φ", "spin": 0, "S²": 0.0, "highest_filled_level_eV": -5.08, "dipole_D": -2.76, "starts_tried": 7}, {"distance_Å": 0.9, "screening": 0.00808, "electrons": "46 σ, 56 π, 24 δ, 4 φ", "spin": 0, "S²": 0.0, "highest_filled_level_eV": -6.44, "dipole_D": -2.36, "starts_tried": 5}, {"distance_Å": 1.0, "screening": 0.0057, "electrons": "46 σ, 56 π, 24 δ, 4 φ", "spin": 0, "S²": 0.0, "highest_filled_level_eV": -6.69, "dipole_D": -1.22, "starts_tried": 5}, {"distance_Å": 1.1, "screening": 0.00405, "electrons": "46 σ, 56 π, 24 δ, 4 φ", "spin": 0, "S²": 0.0, "highest_filled_level_eV": -6.04, "dipole_D": -0.05, "starts_tried": 8}, {"distance_Å": 1.2, "screening": 0.00287, "electrons": "47 σ, 55 π, 24 δ, 4 φ", "spin": 2, "S²": 2.01, "highest_filled_level_eV": -5.28, "dipole_D": -1.03, "next_configuration_eV": 0.62, "starts_tried": 11}, {"distance_Å": 1.3, "screening": 0.00199, "electrons": "48 σ, 54 π, 24 δ, 4 φ", "spin": 2, "S²": 2.01, "highest_filled_level_eV": -5.2, "dipole_D": -0.87, "next_configuration_eV": 0.41, "starts_tried": 11}, {"distance_Å": 1.4, "screening": 0.00136, "electrons": "48 σ, 54 π, 24 δ, 4 φ", "spin": 2, "S²": 2.01, "highest_filled_level_eV": -5.66, "dipole_D": -0.27, "starts_tried": 11}, {"distance_Å": 1.5, "screening": 0.000911, "electrons": "48 σ, 54 π, 24 δ, 4 φ", "spin": 2, "S²": 2.01, "highest_filled_level_eV": -5.43, "dipole_D": 0.17, "starts_tried": 12}, {"distance_Å": 1.6, "screening": 0.000594, "electrons": "48 σ, 54 π, 24 δ, 4 φ", "spin": 2, "S²": 2.01, "highest_filled_level_eV": -5.3, "dipole_D": 0.48, "next_configuration_eV": 0.99, "starts_tried": 12}, {"distance_Å": 1.8, "screening": 0.00021, "electrons": "48 σ, 54 π, 24 δ, 4 φ", "spin": 2, "S²": 2.01, "highest_filled_level_eV": -5.19, "dipole_D": 0.81, "starts_tried": 12}, {"distance_Å": 2.0, "screening": 2.05e-05, "electrons": "48 σ, 54 π, 24 δ, 4 φ", "spin": 2, "S²": 2.01, "highest_filled_level_eV": -5.21, "dipole_D": 0.88, "starts_tried": 12}, {"distance_Å": 2.2, "screening": -6.81e-05, "electrons": "48 σ, 54 π, 24 δ, 4 φ", "spin": 2, "S²": 2.01, "highest_filled_level_eV": -5.3, "dipole_D": 0.73, "starts_tried": 12}, {"distance_Å": 2.4, "screening": -0.000104, "electrons": "48 σ, 54 π, 24 δ, 4 φ", "spin": 2, "S²": 2.01, "highest_filled_level_eV": -5.42, "dipole_D": 0.44, "starts_tried": 16}]}, "convergence_with_the_basis": [{"distance_Å": 0.6, "r²SCAN_eV": {"double_zeta": 2490.9, "triple_zeta": 2453.9, "quadruple_zeta": 2442.2}, "triple_over_quadruple_in_%": 0.5}, {"distance_Å": 1.0, "r²SCAN_eV": {"double_zeta": 337.1, "triple_zeta": 330.9, "quadruple_zeta": 328.9}, "triple_over_quadruple_in_%": 0.6}, {"distance_Å": 1.5, "r²SCAN_eV": {"double_zeta": 36.02, "triple_zeta": 35.25, "quadruple_zeta": 35.05}, "triple_over_quadruple_in_%": 0.5}, {"distance_Å": 1.8, "r²SCAN_eV": {"double_zeta": 7.129, "triple_zeta": 6.767, "quadruple_zeta": 6.688}, "triple_over_quadruple_in_%": 1.2}], "against_VASP": {"about": "How close VASP's PAW files can come. These are other runs than those above: r²SCAN without spin and with Fermi smearing of 0.3 eV, for the pair and its atoms, so that both codes treat spin and occupations alike. The values are free energies. VASP had its PBE-made files, a cubic box of 11 Å and the stated cutoff. Its error is against PySCF with all electrons, and includes those of its frozen cores, its overlapping spheres, its cutoff and its box, and that of PySCF's basis. The box's reached 3.5% in tests with Cs, at 3 eV. VASP's error is given as a percentage only where the all-electron repulsion is over 3 eV. A null is a run that didn't converge or finish, as VASP's may not where its spheres overlap far.", "values": [{"distance_Å": 1.1, "all_electrons_eV": 213.1, "VASP_eV": {"Sb and Au at 400 eV": 70.07, "Sb_sv_GW and Au_sv_GW at 900 eV": 212.4}, "error_in_%": {"Sb and Au at 400 eV": -67.1, "Sb_sv_GW and Au_sv_GW at 900 eV": -0.3}}, {"distance_Å": 1.2, "all_electrons_eV": 137.8, "VASP_eV": {"Sb and Au at 400 eV": 54.76, "Sb_sv_GW and Au_sv_GW at 900 eV": 138.6}, "error_in_%": {"Sb and Au at 400 eV": -60.3, "Sb_sv_GW and Au_sv_GW at 900 eV": 0.6}}, {"distance_Å": 1.3, "all_electrons_eV": 88.21, "VASP_eV": {"Sb and Au at 400 eV": 42.9, "Sb_sv_GW and Au_sv_GW at 900 eV": 90.33}, "error_in_%": {"Sb and Au at 400 eV": -51.4, "Sb_sv_GW and Au_sv_GW at 900 eV": 2.4}}, {"distance_Å": 1.4, "all_electrons_eV": 55.72, "VASP_eV": {"Sb and Au at 400 eV": 32.74, "Sb_sv_GW and Au_sv_GW at 900 eV": 57.77}, "error_in_%": {"Sb and Au at 400 eV": -41.3, "Sb_sv_GW and Au_sv_GW at 900 eV": 3.7}}, {"distance_Å": 1.5, "all_electrons_eV": 34.63, "VASP_eV": {"Sb and Au at 400 eV": 23.69, "Sb_sv_GW and Au_sv_GW at 900 eV": 35.72}, "error_in_%": {"Sb and Au at 400 eV": -31.6, "Sb_sv_GW and Au_sv_GW at 900 eV": 3.2}}, {"distance_Å": 1.6, "all_electrons_eV": 20.91, "VASP_eV": {"Sb and Au at 400 eV": 15.98, "Sb_sv_GW and Au_sv_GW at 900 eV": 21.32}, "error_in_%": {"Sb and Au at 400 eV": -23.6, "Sb_sv_GW and Au_sv_GW at 900 eV": 2.0}}, {"distance_Å": 1.8, "all_electrons_eV": 6.153, "VASP_eV": {"Sb and Au at 400 eV": 5.256, "Sb_sv_GW and Au_sv_GW at 900 eV": 6.168}, "error_in_%": {"Sb and Au at 400 eV": -14.6, "Sb_sv_GW and Au_sv_GW at 900 eV": 0.2}}, {"distance_Å": 2.0, "all_electrons_eV": 0.013, "VASP_eV": {"Sb and Au at 400 eV": -0.155, "Sb_sv_GW and Au_sv_GW at 900 eV": -0.002}}, {"distance_Å": 2.2, "all_electrons_eV": -2.325, "VASP_eV": {"Sb and Au at 400 eV": -2.364, "Sb_sv_GW and Au_sv_GW at 900 eV": -2.324}}, {"distance_Å": 2.4, "all_electrons_eV": -2.98, "VASP_eV": {"Sb and Au at 400 eV": -2.989, "Sb_sv_GW and Au_sv_GW at 900 eV": -2.968}}]}, "run_times": ["a free atom's levels in PySCF, in r²SCAN and then Hartree–Fock, to choose its frozen core, 2 runs (1 atoms): 17 to 28 s each on 16 vCPUs (AMD EPYC).", "all-electron runs of a free atom in PySCF: a search of its configurations in r²SCAN, and then LDA, PBE0, ωB97M-V, Hartree–Fock, MP2 and CCSD(T), 2 runs (1 atoms): 137 to 216 s each on 16 vCPUs (AMD EPYC).", "all-electron runs of the pair at each distance in PySCF: a search of its configurations in r²SCAN, and then LDA, PBE0, ωB97M-V, Hartree–Fock, MP2 and CCSD(T) (2 atoms): 4,884 s on 32 vCPUs (AMD EPYC).", "a search of the pair's configurations, in all-electron Hartree–Fock in PySCF (2 atoms): 1,510 s on 32 vCPUs (AMD EPYC).", "all-electron runs of a free atom in PySCF, from each high-spin filling of its s and d orbitals: r²SCAN, LDA, PBE0, ωB97M-V, Hartree–Fock, MP2 and CCSD(T) (1 atoms): 109 s on 16 vCPUs (AMD EPYC).", "all-electron r²SCAN single points without spin in PySCF, of the pair and its atoms (2 atoms): 447 s on 16 vCPUs (AMD EPYC)."]}